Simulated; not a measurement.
{"formula": "Ba3VO5", "space_group": "I4/mcm", "property": "electric field gradients and quadrupole couplings", "method": {"name": "r²SCAN+U (U = 1 eV on V)", "program": "dft", "known_error": "In our tests on 74 crystals, none a known magnet or with a U, 83 quadrupole couplings lay typically 10% from the measured ones, but small ones can be far off, and in four salts with nearly degenerate d orbitals Fe's Mössbauer splittings were mostly 1.6 to 3 times too large."}, "notes": ["The gradients are for atoms at rest. Vzz is the tensor's principal value of largest size. A coupling is the size of eQVzz/h, for the isotope's tabulated quadrupole moment Q (Stone, IAEA, INDC(NDS)-0833, 2021). A site's number counts its element's sites in the structure's order.", "The gradients are those of the magnetic state, whose order, uneven filling of the orbitals or slight distortion can give a site a gradient or an asymmetry that the structure's symmetry forbids. Where it makes a site's atoms differ, the largest is given. An NQR line leaves out the hyperfine field of that order, which would split it.", "The remaining notes are on the crystal's structure and ground state.", "r²SCAN+U can choose the wrong magnetic order, or give one to a crystal that really has none.", "A U can give moments to a compound with one d electron that really has none, as it does the metal SrVO₃, and VO₂, whose ions really pair."], "caution": "The crystal's structure or ground state is in some doubt; see the notes after the results.", "structure": {"cell": {"a": 7.27, "c": 11.89}, "sites": [["Ba", "4a", 0, 0, 0.25], ["Ba", "8h", 0.1796, 0.6796, 0], ["V", "4b", 0, 0.5, 0.25], ["O", "4c", 0, 0, 0], ["O", "16l", 0.1358, 0.6358, 0.344]], "relaxed_in": "r²SCAN+U (U = 1 eV on V)", "starting_structure": "a calculated one from the Materials Project"}, "values": {"sites": {"Ba1": {"Vzz_1e21_V_per_m2": -5.52, "asymmetry": 0.0, "isotope": "137Ba", "quadrupole_coupling_size_MHz": 31.5, "highest_NQR_line_MHz": 15.7}, "Ba2": {"Vzz_1e21_V_per_m2": -15.9, "asymmetry": 0.1, "isotope": "137Ba", "quadrupole_coupling_size_MHz": 90.7, "highest_NQR_line_MHz": 45.4}, "V": {"Vzz_1e21_V_per_m2": 6.51, "asymmetry": 0.0, "Vzz_axis": "along c", "isotope": "51V", "quadrupole_coupling_size_MHz": 8.19, "highest_NQR_line_MHz": 1.75}, "O1": {"Vzz_1e21_V_per_m2": 2.65, "asymmetry": 0.0, "isotope": "17O", "quadrupole_coupling_size_MHz": 1.64, "highest_NQR_line_MHz": 0.493}, "O2": {"Vzz_1e21_V_per_m2": -1.33, "asymmetry": 0.25, "isotope": "17O", "quadrupole_coupling_size_MHz": 0.824, "highest_NQR_line_MHz": 0.244}}}, "ground_state": {"method": "r²SCAN+U", "program": "dft", "energy_above_hull_meV_per_atom": 0, "magnetic_order": "antiferromagnetic", "kind_of_order_is_decided_in_this_method": false}, "notes_on_the_results": {"notes": ["By Löwdin's projections, V's d orbitals hold 3.34 electrons, and dxy + dx²−y² − (dxz + dyz)/2 − dz² is +0.57, with z along the axis of Vzz. These counts move charge from anions to cations, so they compare only between sites with like neighbours, and to about 0.03 electron. A positive imbalance makes Vzz more positive, but uneven p orbitals, which aren't counted, often outweigh it.", "The remaining notes are on the crystal's structure and ground state.", "The magnetic order is undecided, since the lowest states are too close to rank with confidence.", "The gap depends on the order: in r²SCAN+U and on the same k-points, another state, with a net moment of 1.0 μB per formula unit, has a gap that is 0.17 eV narrower.", "The electrons with a U may settle in several states, and this is the lowest that a search found in this cell."]}, "run_times": {"this_property": ["r²SCAN+U single point with electric field gradients (18 atoms, 5×5×5 k-mesh, spin-polarised): 1.7 min on 4 vCPUs (Intel Xeon).", "r²SCAN+U single point (18 atoms, 5×5×5 k-mesh, spin-polarised): 2.2 min on 4 vCPUs (Intel Xeon).", "Together these used 16 vCPU-minutes."]}}